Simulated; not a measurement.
{"formula": "BiSF", "space_group": "P6_3mc", "property": "band gap", "method": {"name": "HSE06, without phonons or spin–orbit coupling, but for the values that name the coupling", "program": "dft", "known_error": "In our tests on 56 compounds of Tl, Pb or Bi, HSE06 without spin–orbit coupling missed the measured gap by 0.5 eV on average, and was usually too wide."}, "notes": ["HSE06's band edges were sought on its k-mesh, at points where the ground state's bands lie at or near their edges, and where its own levels pointed to a narrower gap. So a place that symmetry doesn't fix is usually taken from those bands, and is only rough.", "The change that spin–orbit coupling makes to the gap is from HSE06 made self-consistent with it.", "In our tests on 16 gaps under 4 eV, HSE06 with the coupling was 0.2 eV narrower than measured on average, and it can be 1 eV narrower in an ionic crystal.", "Coordinates of k are in the reciprocal axes of the conventional cell."], "structure": {"cell": {"a": 4.043, "c": 9.226}, "sites": [["Bi", "2b", "1/3", "2/3", 0], ["S", "2b", "1/3", "2/3", 0.3425], ["F", "2a", 0, 0, 0.0847]], "relaxed_in": "r²SCAN", "starting_structure": "a calculated one from the Open Quantum Materials Database"}, "values": {"band_gap_eV": 2.35, "gap_type": "indirect", "valence_top_at": "near k = (0.11, 0.11, 0)", "conduction_bottom_at": "near k = (0, 0, 0.22)", "least_direct_gap_eV": 2.67, "least_direct_gap_at": "near k = (0.23, 0, 0)", "band_gap_with_spin_orbit_eV": 1.73, "least_direct_gap_with_spin_orbit_eV": 1.94}, "ground_state": {"method": "r²SCAN", "program": "dft", "energy_above_hull_meV_per_atom": 61, "band_gap_eV": 1.96, "band_gap_with_spin_orbit_eV": 1.38, "magnetic_order": "none"}, "run_times": {"this_property": ["HSE06 single point with band energies, 3 runs (6 atoms): from 9 s (32 k-points, bands at 5 k-points) to 14 s (108 k-points, bands at 4 k-points) on 16 vCPUs (AMD EPYC), summing to 34 s.", "HSE06+SOC single point with band energies (6 atoms, 32 k-points, bands at 5 k-points): 49 s on 16 vCPUs (AMD EPYC).", "Together these used 22 vCPU-minutes."]}}